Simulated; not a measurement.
{"series": "Responses to fields and strains: ZrO2 with n Ca on cation sites and n Mo on cation sites, in a cell of 32 formula units, stress-free", "what_changes": "the number n", "about": "These values are gathered from the members' own records, and the series may have further members that aren't given here. A pair of members is compared in the methods that have both. The methods disagree on it if two put it in opposite orders, each by more than any stated margin, and it's otherwise too close to tell if one is within that margin. Signs are counted likewise. A percentage is null where the mean size is within the margin. Agreement between methods doesn't show that they're right.", "quantities": [{"quantity": "the polar phase's mean static permittivity", "methods_and_checks": ["DFT, for one domain at 0 K, from structures that the learned potential PET-MAD proposed. Each functional has its own relaxations. Against measurements, the static permittivity of stress-free cells in r²SCAN+rVV10 had errors of −31 to +145% (8 values) in HfO2 and its alloys and −11 to +27% (6 values) in ZrO2 and its alloys."], "members": [{"member": "n = 0 (Zr32O64)", "r²SCAN+rVV10": 25.0, "r²SCAN": 25.8, "PBEsol": 26.4, "LDA": 24.5, "HSE06": 24.8}, {"member": "n = 1 (Zr30CaMoO64)", "r²SCAN+rVV10": 26.6, "r²SCAN": 28.2, "PBEsol": 27.9, "LDA": 25.7, "HSE06": 26.7}, {"member": "n = 2 (Zr28Ca2Mo2O64)", "r²SCAN+rVV10": 28.2, "r²SCAN": 30.1, "PBEsol": 29.5, "LDA": 26.9, "HSE06": 29.9}], "agreement": {"margin": 0.3, "all methods": {"on_each_member's_sign": {"agree": 3, "disagree": 0}, "on_each_pair's_order": {"agree": 3, "disagree": 0}}, "r²SCAN against r²SCAN+rVV10": {"on_each_member's_sign": {"agree": 3, "disagree": 0}, "on_each_pair's_order": {"agree": 3, "disagree": 0}, "mean_difference": 1.43, "mean_absolute_difference_as_percent_of_the_mean_size": 5.4, "mean_absolute_difference_in_changes_between_members_as_percent_of_their_mean_size": 34.4}, "PBEsol against r²SCAN+rVV10": {"on_each_member's_sign": {"agree": 3, "disagree": 0}, "on_each_pair's_order": {"agree": 3, "disagree": 0}, "mean_difference": 1.33, "mean_absolute_difference_as_percent_of_the_mean_size": 5.0, "mean_absolute_difference_in_changes_between_members_as_percent_of_their_mean_size": 3.1}, "LDA against r²SCAN+rVV10": {"on_each_member's_sign": {"agree": 3, "disagree": 0}, "on_each_pair's_order": {"agree": 3, "disagree": 0}, "mean_difference": -0.9, "mean_absolute_difference_as_percent_of_the_mean_size": 3.4, "mean_absolute_difference_in_changes_between_members_as_percent_of_their_mean_size": 25.0}, "HSE06 against r²SCAN+rVV10": {"on_each_member's_sign": {"agree": 3, "disagree": 0}, "on_each_pair's_order": {"agree": 3, "disagree": 0}, "mean_difference": 0.533, "mean_absolute_difference_as_percent_of_the_mean_size": 2.5, "mean_absolute_difference_in_changes_between_members_as_percent_of_their_mean_size": 59.4}}}, {"quantity": "the polar phase's e33, in C/m²", "methods_and_checks": ["DFT, for one domain at 0 K, from structures that the learned potential PET-MAD proposed. Each functional has its own relaxations. Signs are for an axis along the polarisation, as counted from the fluorite structure. This quantity wasn't checked against measurements in HfO2 or ZrO2."], "members": [{"member": "n = 0 (Zr32O64)", "r²SCAN+rVV10": -1.66, "r²SCAN": -1.48, "PBEsol": -1.56, "LDA": -1.78, "HSE06": -1.41}, {"member": "n = 1 (Zr30CaMoO64)", "r²SCAN+rVV10": -1.86, "r²SCAN": -1.98, "PBEsol": -1.71, "LDA": -1.84, "HSE06": -1.74}, {"member": "n = 2 (Zr28Ca2Mo2O64)", "r²SCAN+rVV10": -2.11, "r²SCAN": -2.3, "PBEsol": -1.89, "LDA": -1.97, "HSE06": -2.25}], "agreement": {"margin": 0.015, "all methods": {"on_each_member's_sign": {"agree": 3, "disagree": 0}, "on_each_pair's_order": {"agree": 3, "disagree": 0}}, "r²SCAN against r²SCAN+rVV10": {"on_each_member's_sign": {"agree": 3, "disagree": 0}, "on_each_pair's_order": {"agree": 3, "disagree": 0}, "mean_difference": -0.0433, "mean_absolute_difference_as_percent_of_the_mean_size": 8.7, "mean_absolute_difference_in_changes_between_members_as_percent_of_their_mean_size": 82.2}, "PBEsol against r²SCAN+rVV10": {"on_each_member's_sign": {"agree": 3, "disagree": 0}, "on_each_pair's_order": {"agree": 3, "disagree": 0}, "mean_difference": 0.157, "mean_absolute_difference_as_percent_of_the_mean_size": 8.3, "mean_absolute_difference_in_changes_between_members_as_percent_of_their_mean_size": 26.7}, "LDA against r²SCAN+rVV10": {"on_each_member's_sign": {"agree": 3, "disagree": 0}, "on_each_pair's_order": {"agree": 3, "disagree": 0}, "mean_difference": 0.0133, "mean_absolute_difference_as_percent_of_the_mean_size": 5.0, "mean_absolute_difference_in_changes_between_members_as_percent_of_their_mean_size": 57.8}, "HSE06 against r²SCAN+rVV10": {"on_each_member's_sign": {"agree": 3, "disagree": 0}, "on_each_pair's_order": {"agree": 3, "disagree": 0}, "mean_difference": 0.0767, "mean_absolute_difference_as_percent_of_the_mean_size": 9.1, "mean_absolute_difference_in_changes_between_members_as_percent_of_their_mean_size": 86.7}}}, {"quantity": "the polar phase's d33 with its plane clamped, in pm/V", "methods_and_checks": ["DFT, for one domain at 0 K, from structures that the learned potential PET-MAD proposed. Each functional has its own relaxations. Signs are for an axis along the polarisation, as counted from the fluorite structure. This quantity wasn't checked against measurements in HfO2 or ZrO2."], "members": [{"member": "n = 0 (Zr32O64)", "r²SCAN+rVV10": -4.43, "r²SCAN": -3.9, "PBEsol": -4.29, "LDA": -4.76, "HSE06": -3.56}, {"member": "n = 1 (Zr30CaMoO64)", "r²SCAN+rVV10": -5.24, "r²SCAN": -5.63, "PBEsol": -4.95, "LDA": -5.15, "HSE06": -4.79}, {"member": "n = 2 (Zr28Ca2Mo2O64)", "note": "Its own record lists a doubt. The polar phase's softest strain has a modulus of 74 GPa in r²SCAN+rVV10, 61 GPa in r²SCAN, 71 GPa in PBEsol, 79 GPa in LDA and 47 GPa in HSE06, so the constants d that involve it are uncertain.", "r²SCAN+rVV10": -6.19, "r²SCAN": -6.85, "PBEsol": -5.7, "LDA": -5.73, "HSE06": -6.48}], "agreement": {"margin": 0.05, "all methods": {"on_each_member's_sign": {"agree": 3, "disagree": 0}, "on_each_pair's_order": {"agree": 3, "disagree": 0}}, "r²SCAN against r²SCAN+rVV10": {"on_each_member's_sign": {"agree": 3, "disagree": 0}, "on_each_pair's_order": {"agree": 3, "disagree": 0}, "mean_difference": -0.173, "mean_absolute_difference_as_percent_of_the_mean_size": 10.0, "mean_absolute_difference_in_changes_between_members_as_percent_of_their_mean_size": 67.6}, "PBEsol against r²SCAN+rVV10": {"on_each_member's_sign": {"agree": 3, "disagree": 0}, "on_each_pair's_order": {"agree": 3, "disagree": 0}, "mean_difference": 0.307, "mean_absolute_difference_as_percent_of_the_mean_size": 5.8, "mean_absolute_difference_in_changes_between_members_as_percent_of_their_mean_size": 19.9}, "LDA against r²SCAN+rVV10": {"on_each_member's_sign": {"agree": 3, "disagree": 0}, "on_each_pair's_order": {"agree": 3, "disagree": 0}, "mean_difference": 0.0733, "mean_absolute_difference_as_percent_of_the_mean_size": 5.5, "mean_absolute_difference_in_changes_between_members_as_percent_of_their_mean_size": 44.9}, "HSE06 against r²SCAN+rVV10": {"on_each_member's_sign": {"agree": 3, "disagree": 0}, "on_each_pair's_order": {"agree": 3, "disagree": 0}, "mean_difference": 0.343, "mean_absolute_difference_as_percent_of_the_mean_size": 10.2, "mean_absolute_difference_in_changes_between_members_as_percent_of_their_mean_size": 65.9}}}, {"quantity": "the tetragonal phase's mean static permittivity", "methods_and_checks": ["DFT, for one domain at 0 K, from structures that the learned potential PET-MAD proposed. Each functional has its own relaxations. Against measurements, the static permittivity of stress-free cells in r²SCAN+rVV10 had errors of −31 to +145% (8 values) in HfO2 and its alloys and −11 to +27% (6 values) in ZrO2 and its alloys."], "members": [{"member": "n = 0 (Zr32O64)", "r²SCAN+rVV10": 48.7, "r²SCAN": 56.8, "PBEsol": 51.5, "LDA": 40.2, "HSE06": 52.3}, {"member": "n = 1 (Zr30CaMoO64)", "r²SCAN+rVV10": 41.1, "r²SCAN": 45.5, "PBEsol": 43.9, "LDA": 36.5, "HSE06": 43.0}, {"member": "n = 2 (Zr28Ca2Mo2O64)", "note": "In r²SCAN, PBEsol and HSE06 the tetragonal cell has distorted with the cell's own period, and only 71 to 79% of the Hf and Zr that could have eight bonds keep them. That can halve its permittivity. The other methods are in a less distorted form.", "r²SCAN+rVV10": 37.1, "r²SCAN": 38.4, "PBEsol": 39.9, "LDA": 38.8, "HSE06": 36.4}], "agreement": {"margin": 0.4, "all methods": {"on_each_member's_sign": {"agree": 3, "disagree": 0}, "on_each_pair's_order": {"agree": 2, "disagree": 1}}, "r²SCAN against r²SCAN+rVV10": {"on_each_member's_sign": {"agree": 3, "disagree": 0}, "on_each_pair's_order": {"agree": 3, "disagree": 0}, "mean_difference": 4.6, "mean_absolute_difference_as_percent_of_the_mean_size": 10.9, "mean_absolute_difference_in_changes_between_members_as_percent_of_their_mean_size": 58.6}, "PBEsol against r²SCAN+rVV10": {"on_each_member's_sign": {"agree": 3, "disagree": 0}, "on_each_pair's_order": {"agree": 3, "disagree": 0}, "mean_difference": 2.8, "mean_absolute_difference_as_percent_of_the_mean_size": 6.6, "mean_absolute_difference_in_changes_between_members_as_percent_of_their_mean_size": 0.0}, "LDA against r²SCAN+rVV10": {"on_each_member's_sign": {"agree": 3, "disagree": 0}, "on_each_pair's_order": {"agree": 2, "disagree": 1}, "mean_difference": -3.8, "mean_absolute_difference_as_percent_of_the_mean_size": 11.7, "mean_absolute_difference_in_changes_between_members_as_percent_of_their_mean_size": 87.9}, "HSE06 against r²SCAN+rVV10": {"on_each_member's_sign": {"agree": 3, "disagree": 0}, "on_each_pair's_order": {"agree": 3, "disagree": 0}, "mean_difference": 1.6, "mean_absolute_difference_as_percent_of_the_mean_size": 4.9, "mean_absolute_difference_in_changes_between_members_as_percent_of_their_mean_size": 37.1}}}, {"quantity": "the monoclinic phase's mean static permittivity", "methods_and_checks": ["DFT, for one domain at 0 K, from structures that the learned potential PET-MAD proposed. Each functional has its own relaxations. Against measurements, the static permittivity of stress-free cells in r²SCAN+rVV10 had errors of −31 to +145% (8 values) in HfO2 and its alloys and −11 to +27% (6 values) in ZrO2 and its alloys."], "members": [{"member": "n = 0 (Zr32O64)", "r²SCAN+rVV10": 19.8, "r²SCAN": 20.1, "PBEsol": 20.6, "LDA": 19.5, "HSE06": 19.2}, {"member": "n = 1 (Zr30CaMoO64)", "r²SCAN+rVV10": 20.6, "r²SCAN": 20.9, "PBEsol": 21.5, "LDA": 20.2, "HSE06": 20.1}, {"member": "n = 2 (Zr28Ca2Mo2O64)", "r²SCAN+rVV10": 21.6, "r²SCAN": 22.2, "PBEsol": 22.6, "LDA": 21.1, "HSE06": 21.7}], "agreement": {"margin": 0.2, "all methods": {"on_each_member's_sign": {"agree": 3, "disagree": 0}, "on_each_pair's_order": {"agree": 3, "disagree": 0}}, "r²SCAN against r²SCAN+rVV10": {"on_each_member's_sign": {"agree": 3, "disagree": 0}, "on_each_pair's_order": {"agree": 3, "disagree": 0}, "mean_difference": 0.4, "mean_absolute_difference_as_percent_of_the_mean_size": 1.9, "mean_absolute_difference_in_changes_between_members_as_percent_of_their_mean_size": 16.7}, "PBEsol against r²SCAN+rVV10": {"on_each_member's_sign": {"agree": 3, "disagree": 0}, "on_each_pair's_order": {"agree": 3, "disagree": 0}, "mean_difference": 0.9, "mean_absolute_difference_as_percent_of_the_mean_size": 4.4, "mean_absolute_difference_in_changes_between_members_as_percent_of_their_mean_size": 11.1}, "LDA against r²SCAN+rVV10": {"on_each_member's_sign": {"agree": 3, "disagree": 0}, "on_each_pair's_order": {"agree": 3, "disagree": 0}, "mean_difference": -0.4, "mean_absolute_difference_as_percent_of_the_mean_size": 1.9, "mean_absolute_difference_in_changes_between_members_as_percent_of_their_mean_size": 11.1}, "HSE06 against r²SCAN+rVV10": {"on_each_member's_sign": {"agree": 3, "disagree": 0}, "on_each_pair's_order": {"agree": 3, "disagree": 0}, "mean_difference": -0.333, "mean_absolute_difference_as_percent_of_the_mean_size": 1.9, "mean_absolute_difference_in_changes_between_members_as_percent_of_their_mean_size": 38.9}}}]}